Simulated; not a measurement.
{"formula": "Sr4SeBr6", "space_group": "P4_2/nmc", "property": "orbital make-up of the electronic states", "method": {"name": "r²SCAN+rVV10, with Löwdin's projections of the states", "program": "our DFT code", "known_error": "In our tests on 61 crystals, our DFT code and VASP agreed within 0.05 eV on a centre and 1 point on a share nine times in ten, but another choice of orbitals often changes a share by 10 to 60% of itself, and typically moves a centre by 0.1 eV, or by 0.3 for an early metal's d and 0.7 for a metal's p."}, "notes": ["Our DFT code projects the states on free atoms' orbitals, made orthogonal by Löwdin's method, and our own script averages over energy, so counts and shares are approximate.", "A shell's centre is the mean energy of the middle 80% of its filled states, over all its element's atoms, and its marks are the means around their 10% and 90% points. Its count includes its share of the bonds, so a formally empty shell has one too.", "Energies are from the valence-band top, and states are counted down to −17 eV. A shell may have gaps between its marks, so its centre is a mean and needn't be a level. Weight in a distant band can pull a mark far out, and the centre too.", "The shares of the highest filled and the lowest empty state are means over any states that are degenerate with them. Those within 0.3 eV can differ, since a flatter band nearby can outweigh that state.", "The empty d shell of Sr is projected on for the shares, and not for the counts.", "The d shell of Sr is wide enough to take in part of the neighbours' states, so its weight in the filled states can be too high.", "These states are calculated without spin–orbit coupling, which would split Br 4p and Se 4p.", "The remaining notes are on the crystal's structure and ground state.", "The gap of a halide in r²SCAN+rVV10 is typically 25 to 35% too narrow, by our tests."], "caution": "Some of these results are doubtful; see the notes after them.", "structure": {"origin_choice": 2, "cell": {"a": 10.194, "c": 7.323}, "sites": [["Sr", "8g", 0.25, 0.0063, 0.0604], ["Se", "2a", 0.75, 0.25, 0.75], ["Br", "4d", 0.25, 0.25, 0.3186], ["Br", "8f", 0.5396, 0.4604, 0.25]], "relaxed_in": "r²SCAN+rVV10", "starting_structure": "a calculated one from the Alexandria database"}, "values": {"filled_shells": {"Se 4p": {"electrons_per_atom": 5.5, "centre_eV": -0.1, "lower_mark_eV": -0.7, "upper_mark_eV": 0.0}, "Br 4p": {"electrons_per_atom": 5.8, "centre_eV": -1.97, "lower_mark_eV": -3.0, "upper_mark_eV": -1.1}}, "shares_within_0.3_eV_of_the_valence_band_top_percent": {"Se 4p": 75, "Sr 4d": 12, "Br 4p": 9, "the rest": 4}, "shares_within_0.3_eV_of_the_conduction_band_bottom_percent": {"Sr 4d": 6, "Br 4p": 2, "the rest": 91}, "shares_of_the_highest_filled_state_percent": {"Se 4p": 80, "Sr 4d": 12, "Br 4p": 5, "the rest": 3}, "shares_of_the_lowest_empty_state_percent": {"Sr 4d": 4, "the rest": 95}}, "ground_state": {"method": "r²SCAN+rVV10", "program": "our DFT code", "energy_above_hull_meV_per_atom": 50, "magnetic_order": "none"}, "notes_on_the_results": {"notes": ["The rest of the states lies in shells that aren't named, such as most elements' outer s, or in no orbital, as between the atoms. At the conduction-band bottom it is so large that the named shells are a poor description. Most metals' empty p shells aren't projected on, so their neighbours' counts and shares take in part of that weight."]}, "run_times": {"this_property": ["Our DFT code, r²SCAN+rVV10 single point with density of states, 2 runs (22 atoms, 36 k-points, 288-point k-mesh for the density of states): 89 to 94 s each on 16 vCPUs (Intel Xeon).", "Of these, the runs added for the analysis of the shells (methods run: r²SCAN+rVV10) used 24 vCPU-minutes.", "Of these, the runs added for the analysis of the band edges (methods run: r²SCAN+rVV10) used 25 vCPU-minutes.", "A calculation may also rest on runs that weren't added for it."]}}